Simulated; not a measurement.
{"formula": "Sc3C2F", "space_group": "Immm", "property": "electric field gradients and quadrupole couplings", "method": {"name": "r²SCAN", "program": "dft", "known_error": "In our tests on 74 crystals, 83 quadrupole couplings of various elements lay typically 10% from the measured ones, and within 25% four times in five, though small ones can be far off."}, "notes": ["The gradients are for atoms at rest. Vzz is the tensor's principal value of largest size. A coupling is the size of eQVzz/h, for the isotope's tabulated quadrupole moment Q (Stone, IAEA, INDC(NDS)-0833, 2021). A site's number counts its element's sites in the structure's order."], "caution": "Some of these results are doubtful; see the notes after them.", "structure": {"cell": {"a": 3.314, "b": 4.624, "c": 10.038}, "sites": [["Sc", "2a", 0, 0, 0], ["Sc", "4i", 0, 0, 0.3138], ["C", "4j", 0.5, 0, 0.1621], ["F", "2d", 0.5, 0, 0.5]], "relaxed_in": "r²SCAN", "starting_structure": "a guess, made by putting other elements into another crystal's structure, and relaxing or resizing it with learned potentials"}, "values": {"sites": {"Sc1": {"Vzz_1e21_V_per_m2": 11.5, "asymmetry": 0.05, "Vzz_axis": "along b (towards a neighbouring F)", "isotope": "45Sc", "quadrupole_coupling_size_MHz": 60.9, "highest_NQR_line_MHz": 13.1}, "Sc2": {"Vzz_1e21_V_per_m2": -6.03, "asymmetry": 0.51, "Vzz_axis": "along b (towards a neighbouring C)", "isotope": "45Sc", "quadrupole_coupling_size_MHz": 32.1, "highest_NQR_line_MHz": 6.69}, "C": {"Vzz_1e21_V_per_m2": -0.4, "asymmetry": 0.86}, "F": {"Vzz_1e21_V_per_m2": -0.37, "asymmetry": 0.95}}}, "ground_state": {"method": "r²SCAN", "program": "dft", "energy_above_hull_meV_per_atom": 0, "magnetic_order": "none"}, "notes_on_the_results": {"notes": ["At C and F, a coarser mesh of k-points may change the gradient by up to a quarter, or by 0.04 × 10²¹ V/m² where it is small.", "Where the asymmetry is near 1, Vzz's sign and axis say little.", "The remaining notes are on the crystal's structure and ground state.", "The ground state's bands, in r²SCAN, touch or overlap only slightly, and that functional can close a real gap."]}, "run_times": {"this_property": ["r²SCAN single point with electric field gradients (6 atoms, 5,184 k-points): 10 s on 16 vCPUs (AMD EPYC).", "r²SCAN single point with electric field gradients (6 atoms, 2,560 k-points): 18 s on 4 vCPUs (AMD EPYC).", "Together these used 3.9 vCPU-minutes."]}}